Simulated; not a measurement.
{"step": "C2H5* → CH3* + CH2*", "face": "tetragonal WSi₂(112)", "about": "Part of a network of reactions for the thermal atomic layer deposition of WSi2 on itself. The slab was cut from the crystal at rev-vdW-DF2's lattice (a = 3.226, c = 7.858 Å), and is 8.4 Å thick, with its lowest 57% of atoms held and Si outermost. In rev-vdW-DF2 it had the lowest surface energy of 19 endings of 9 low-index faces that aren't polar, each in its smallest cell, at chemical potentials midway between those of the film's equilibria with its two neighbouring solids. In rev-vdW-DF2's tests of this slab with Cl, CO and an adatom, a finer k-mesh than the energies' moved an energy of adsorption by up to 0.005 eV (0.3%), a wider cell (where the site was the same) by 0.04 eV (2.4%), and more held layers by 0.09 eV (5.5%), where the percentages are of those energies' mean size. Its outer atoms shift off their symmetric places, in patterns that lie within 0.02 eV a cell of one another. The film is taken to be this form of the crystal, though it may grow in another, or be amorphous.", "method": "Plane-wave PAW DFT in our DFT code. rev-vdW-DF2 made the structures and vibrations, from starts that learned potentials proposed, and r²SCAN+rVV10, optB88-vdW and RPBE are single points on those structures. optB88-vdW is close kin to rev-vdW-DF2, so their agreement shows little, and RPBE has no dispersion, so it binds large fragments too weakly. A star marks what is adsorbed. Each fragment is alone in its cell on a clean face, where a film that grows is crowded and rough. Energies are electronic, with no zero-point energy unless they say so. The slab is W24Si60, with its lowest 48 atoms held, in a cell of 1.24 nm² by 25 Å, with a dipole correction. Its k-mesh is 2×2 shifted for structures and 3×3 for energies, which are extrapolated from a Gaussian smearing of 0.2 eV. Each energy had a search for lower electronic states. rev-vdW-DF2's also tested for a magnet, and the other methods have spin only where it found one. Wavenumbers are with the slab held still, so by the reduced mass the stretch of a bond to one of its atoms is too low, by up to about half where that atom is much the lighter. Reactants and products are each at their lowest found, and apart, from runs that aren't among those timed here. Atoms count as bonded within 1.22 times the sum of their covalent radii plus 0.1 Å, and hollows of different stacking aren't told apart.", "search": "The learned potential PET-MAD began 18 scans and 40 guesses with the bonds half made, and refined the lowest, which it also tried at 24 other places. Another learned potential climbed from 32 copies of the lowest tops. DFT tried 2 of the lowest paths, and a lower one may exist. Moves between sites and conformers are taken to be faster than the step. One calculator jumped between all these structures, which is the likely cause of any warning on its trajectory's energy.", "known_errors": ["Against 15 barriers of small molecules on Ru, Rh, Ir and NiAl, derived from measurements (three are those of functionals that match molecular beams, one of them RPBE), the mean absolute error was 0.41 eV (46% of the mean size) in rev-vdW-DF2, 0.50 (55%) in r²SCAN+rVV10, 0.35 (39%) in optB88-vdW and 0.16 (18%) in RPBE. On average rev-vdW-DF2 put the 7 from the gas 0.56 eV (77%) too low, the 5 splittings on the surface 0.29 eV (31%) too low and the 3 recombinations 0.28 eV (22%) too high. In rev-vdW-DF2, 29 differences between them of over 0.2 eV (0.87 on average) were 58% off, and 86% had the right sign. So rev-vdW-DF2 missed our pass mark (0.2 eV and 25%, with differences under 50% off and 85% right in sign). RPBE met it. Trends between faces are barely tested. No measured case had a halogen, a precursor or a large ligand, or was on Mo or a silicide.", "A random 162 steps were searched again on PET-MAD alone, about three times as hard and from another seed. In rev-vdW-DF2 its top was over 0.1 eV lower (about 14% of a typical barrier) in 24, and that much higher in 11. Only 10 of the lower ones were converged saddles that lead to the products, and those were at most 0.5 eV lower.", "As a test of the program alone, VASP made r²SCAN+rVV10 single points on the same structures for 1099 steps of smaller fragments without spin. Its barriers differed from our DFT code's by a mean 0.004 eV (0.6% of their mean size), and by at most 0.03."], "outcome": "The top is a saddle that was converged on DFT's forces, with a negative curvature along its mode. DFT relaxations from its two sides gave the structures before and after it. Those could stop at 0.05 eV/Å, so either may be a shelf and no true minimum.", "top_above_the_reactants_eV": {"rev-vdW-DF2": 2.48, "r²SCAN+rVV10": 2.55, "optB88-vdW": 2.55, "RPBE": 2.69, "range": "0.21 eV, 8% of their mean size (0.07 eV without RPBE)"}, "reaction_energy_eV": {"rev-vdW-DF2": -0.06, "r²SCAN+rVV10": -0.19, "optB88-vdW": -0.05, "RPBE": 0.05, "range": "0.24 eV, of values near zero (0.14 eV without RPBE)", "signs": "differ, but only by RPBE's"}, "rates": {"about": "By transition-state theory, at kT/h over the highest in free energy of the top and the two sides, with no tunnelling, diffusion or count of equivalent paths. Where two fragments meet, a constant is per site, and is to be multiplied by both coverages. The adsorbate's atoms vibrate harmonically on a rigid slab, with imaginary modes and those under 50 cm⁻¹ raised to that, which understates the entropy of what is loosely bound.", "°C": [200, 300, 400], "forward": {"rev-vdW-DF2_zero_point_change_to_the_top_eV": -0.09, "rev-vdW-DF2_prefactor_over_the_top_at_300_°C_per_s": "2.7e+12", "log10_rate_constant_per_s": {"rev-vdW-DF2": [-13.1, -8.6, -5.4], "r²SCAN+rVV10": [-13.9, -9.2, -5.9], "optB88-vdW": [-13.8, -9.2, -5.9], "RPBE": [-15.4, -10.5, -7.0], "range": [2.3, 1.9, 1.6], "range_without_RPBE": [0.8, 0.6, 0.5]}}, "backward": {"rev-vdW-DF2_zero_point_change_to_the_top_eV": -0.01, "rev-vdW-DF2_prefactor_over_the_top_at_300_°C_per_s": "6.6e+12", "log10_rate_constant_per_s": {"rev-vdW-DF2": [-14.1, -9.4, -6.1], "r²SCAN+rVV10": [-16.4, -11.3, -7.7], "optB88-vdW": [-14.8, -9.9, -6.5], "RPBE": [-15.3, -10.4, -6.9], "range": [2.3, 1.9, 1.6], "range_without_RPBE": [2.3, 1.9, 1.6]}}}, "in_rev-vdW-DF2": {"apart": {"C2H5*": "C to 1 Si", "CH2*": "C to 2 Si", "CH3*": "C to 1 Si"}, "along_the_path": {"before": {"eV_against_the_top_on_the_structures_mesh": -2.5, "parting_C1–C4_Å": 1.53, "bonded": "C to 1 Si"}, "top": {"eV_against_the_top_on_the_structures_mesh": 0.0, "parting_C1–C4_Å": 2.08, "bonded": "C to 1 Si and 1 W; C to 1 Si"}, "after": {"eV_against_the_top_on_the_structures_mesh": -1.96, "parting_C1–C4_Å": 3.08, "bonded": "C to 1 Si and 1 W; C to 1 Si"}}, "at_the_top": {"bonds_to_the_slab_Å": {"C1–Si(s)": [2.03], "C1–W(s)": [2.29], "C4–Si(s)": [2.12]}, "own_bonds_Å": {"C1–H2": 1.09, "C1–H3": 1.09, "C4–H5": 1.1, "C4–H6": 1.09, "C4–H7": 1.09}, "bader_charge_e": -0.72, "bader_charges_e": {"C1": -0.61, "H2": 0.05, "H3": 0.06, "C4": -0.4, "H5": 0.07, "H6": 0.06, "H7": 0.05}, "work_function_eV": {"clean": 4.63, "with_it": 4.08}, "d_band_centre_of_the_bonded_atoms_when_clean_eV": -0.31, "largest_move_of_a_slab_atom_Å": 0.63, "wavenumbers_cm-1": "478i 102 124 193 237 352 478 649 748 809 980 1037 1190 1324 1371 1410 2903 2982 3031 3072 3087", "structure_Å": "C1 0.00 0.00 1.04; H2 0.60 -0.84 1.41; H3 0.02 0.86 1.73; C4 -1.70 -0.57 2.08; H5 -2.39 -1.43 1.97; H6 -1.00 -0.83 2.89; H7 -2.24 0.35 2.30; W(s) 0.30 0.60 -1.14; Si(s) -1.59 -0.65 -0.03"}}, "doubts": ["Some of these results are doubtful; see the notes after them."], "notes_on_the_results": {"doubts": ["CH2* moves distant atoms of the slab by up to 0.41 Å, so its energy may include a change of the face itself."]}, "run_times": ["a search for a fragment's poses with the learned potential PET-MAD (91 atoms): 198 s on 16 vCPUs (Intel Xeon).", "a search for a step's saddles with the learned potential PET-MAD (91 atoms): 860 s on 16 vCPUs (Intel Xeon).", "rev-vdW-DF2 search for a saddle and its ends in our DFT code, with the learned potential PET-MAD choosing the steps (91 atoms): 491 s on 16 vCPUs (AMD EPYC).", "rev-vdW-DF2 relaxation of a slab in our DFT code (84 atoms): 26 s on 16 vCPUs (AMD EPYC).", "rev-vdW-DF2 single point on a slab in our DFT code, with a search for lower electronic states, 3 runs (84 to 91 atoms): 16 to 298 s each on 16 vCPUs (AMD EPYC).", "r²SCAN+rVV10 single point on a slab in our DFT code, with a search for lower electronic states, 2 runs (84 to 91 atoms): 82 to 122 s each on 16 vCPUs (AMD EPYC).", "optB88-vdW single point on a slab in our DFT code, with a search for lower electronic states, 2 runs (84 to 91 atoms): 29 to 97 s each on 16 vCPUs (AMD EPYC).", "RPBE single point on a slab in our DFT code, with a search for lower electronic states, 2 runs (84 to 91 atoms): 19 to 31 s each on 16 vCPUs (AMD EPYC).", "searches for saddles and their ends with a learned potential, and not DFT (91 atoms): 21 s on one shared H100.", "rev-vdW-DF2 force constants of an adsorbate by finite differences in our DFT code, 2 runs (91 atoms): 264 to 266 s each on 16 vCPUs (AMD EPYC)."]}